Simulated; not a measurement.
{"formula": "Ta3Ir4Zn", "space_group": "P4/mmm", "property": "plasma frequency and Fermi velocity", "method": {"name": "r²SCAN", "program": "The DFT code and BoltzTraP2 26.3.1", "known_error": "In our tests on 28 metals, its plasma frequencies missed the measured ones by 13% in the median and were mostly too high, most of all in the magnets Fe and FeSn, at 1.7 and 2.6 times the measured."}, "notes": ["BoltzTraP2 interpolated the bands from 2645 irreducible k-points. The sums over the Fermi surface are at 300 K, without spin–orbit coupling. The plasma frequency is Drude's, unscreened. All electrons are taken to have one mean free path λ, which isn't calculated. Correlations that make electrons heavier are left out."], "structure": {"cell": {"a": 2.901, "c": 14.571}, "sites": [["Ta", "1a", 0, 0, 0], ["Ta", "2g", 0, 0, 0.2619], ["Ir", "2h", 0.5, 0.5, 0.1298], ["Ir", "2h", 0.5, 0.5, 0.3849], ["Zn", "1b", 0, 0, 0.5]], "relaxed_in": "r²SCAN", "starting_structure": "a calculated one from the Alexandria database"}, "values": {"plasma_frequency_eV": 6.62, "rms_fermi_velocity_1e5_m_per_s": 5.89, "resistivity_times_mean_free_path_1e-16_ohm_m2": 7.36, "lowest_plasma_frequency_eV": 5.79, "highest_plasma_frequency_eV": 7.0, "resistivity_times_mean_free_path_along_best_axis_1e-16_ohm_m2": 6.41, "resistivity_times_mean_free_path_along_worst_axis_1e-16_ohm_m2": 10.5}, "ground_state": {"method": "r²SCAN", "program": "dft", "energy_above_hull_meV_per_atom": 66, "magnetic_order": "none"}, "notes_on_the_results": {"notes": ["The plasma frequency is 7.00 eV in the ab plane and 5.79 along c, with a root mean square of 6.62. On their own k-mesh, these sums have 0.74 states per eV and atom at the Fermi level.", "The resistivity times λ is 6.41 × 10⁻¹⁶ Ω m² in the ab plane and 10.5 along c, with a harmonic mean of 7.36."]}, "run_times": {"this_property": ["r²SCAN single point with band energies, 2 runs (8 atoms, 392 k-points): 15 s (bands at 77 k-points) and 21 s (bands at 180 k-points) on 4 vCPUs (AMD EPYC).", "r²SCAN single point with band energies, 9 runs (8 atoms, 392 k-points): from 11 s (bands at 881 k-points) to 20 s (bands at 882 k-points) on 16 vCPUs (AMD EPYC), summing to 2.2 min.", "BoltzTraP2, band interpolation and Boltzmann transport, 5 runs (8 atoms, 12 bands): from 23 s (77 irreducible k-points) to 86 s (2,645 irreducible k-points) on 4 vCPUs (Intel Xeon), summing to 3.3 min.", "Together these used 51 vCPU-minutes."]}}